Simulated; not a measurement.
{"formula": "EuAuIn4", "space_group": "Cmcm", "property": "magnetic ground state among collinear orders", "method": {"name": "r²SCAN", "program": "dft", "known_error": "On compounds whose moments are Eu's in our tests, it told rightly whether a magnet has a net moment or is an antiferromagnet in 40 of 65, gave a net moment to 25 of the 51 antiferromagnets, and gave moments to all 6 that have no magnetic order. Its competing phases and elements may have used one too. Put on one zero, their energies agreed within 0.13 meV per atom in nine of ten, but about one magnetic run in fifty ended in another state."}, "notes": ["The moments are spins alone, and a site's is that within a sphere whose radius is about 0.4 of its atom's shortest bond.", "The values with spin–orbit coupling rest on a further run, with no atom moved and the spins started along c. All the others leave it out.", "r²SCAN puts Eu's filled 4f levels too high, which narrows the gap of a compound of divalent Eu or closes it, and its volume can be 5% too small.", "r²SCAN can choose the wrong magnetic order in a metal."], "caution": "Some of these results are doubtful; see the notes after them.", "structure": {"cell": {"a": 4.609, "b": 17.122, "c": 7.577}, "sites": [["Eu", "4c", 0, 0.3758, 0.25], ["Au", "4c", 0, 0.7252, 0.25], ["In", "4a", 0, 0, 0], ["In", "4c", 0, 0.5632, 0.25], ["In", "8f", 0, 0.1792, 0.0485]], "relaxed_in": "r²SCAN", "starting_structure": "a measured one from the Crystallography Open Database"}, "values": {"magnetic_order": "antiferromagnetic", "kind_of_order_is_decided_in_this_method": true, "net_moment_μB_per_formula_unit": 0.0, "site_moments_μB": {"Eu": [6.87, -6.87]}, "with_spin_orbit": {"sizes_of_spin_moments_μB": {"Eu": 6.83}}, "without_it_on_the_same_k_points": {"sizes_of_spin_moments_μB": {"Eu": 6.87}}, "list_of_orders": [{"order": "the ground state's order (spins opposed in all of the Eu–Eu pairs at 4.61 Å, half at 5.70 Å and half at 6.18 Å)", "energy_meV_per_magnetic_atom": -6.2}, {"order": "spins opposed in all of the Eu–Eu pairs at 4.61 Å, none at 5.70 Å and half at 6.18 Å", "energy_meV_per_magnetic_atom": -5.3}, {"order": "spins opposed in none of the Eu–Eu pairs at 4.61 Å, half at 5.70 Å and half at 6.18 Å", "energy_meV_per_magnetic_atom": -3.5}, {"order": "spins opposed in none of the Eu–Eu pairs at 4.61 Å, all at 5.70 Å and none at 6.18 Å", "energy_meV_per_magnetic_atom": -3.1}, {"order": "parallel spins", "energy_meV_per_magnetic_atom": 0}]}, "ground_state": {"method": "r²SCAN", "program": "dft", "energy_above_hull_meV_per_atom": 0}, "notes_on_the_results": {"notes": ["By their coarse meshes of k-points, the list's energies can be several meV off.", "Spins are opposed in all of the Eu–Eu pairs at 4.61 Å and in half at 5.70 Å. The spins form (111) layers 1.0 to 2.9 Å apart, two up and two down.", "This is the lowest state found from eight collinear starts. The list's distances and energies, per Eu, are from rougher runs with fewer k-points, on the structure relaxed from parallel spins. With the full k-points, and relaxed only where that promised a gain, this state lies 5.7 meV per Eu below parallel spins. Relaxing this order promised next to no gain, so its structure is the one to which the parallel start relaxed. The list leaves out further states, from −2.6 up."]}}